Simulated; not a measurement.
{"formula": "BiMn7O12", "space_group": "Cm", "property": "surface energy and work function", "of": {"face": "(1 1 -1)", "terminations": ["2 O, with O at 0.23 Å and 3 Mn at 0.92 Å beneath it as cut", "2 O, with Mn4O2 at 0.97 Å beneath it as cut"]}, "method": {"name": "r²SCAN on a slab", "program": "dft", "known_error": "In our r²SCAN tests on four faces of Fe and Ni, work functions were 0.25 to 1.0 eV too low, and Fe's mean surface energy matched measurement; other magnets' are untested."}, "notes": ["The slab was started in the crystal's magnetic order, and no other was tried at the face.", "The surface stress is rough: in our test on one face of a metal, it went from 0.8 to 1.9 N/m with the mesh and the thickness.", "The moments are sizes, for each element's outermost atoms, however deep those lie. Each is within a sphere whose radius is about 0.4 of its atom's shortest bond, so a change in that bond at the face changes the value by that alone.", "The slab's two sides differ, so its energy and stress are their means, and any pair of numbers is in the order of the terminations.", "The slab's atoms weren't shaken in DFT, so any distortion that orders the orbitals at the face may have been missed. In our tests with a U on six faces whose ions have a choice of orbitals, shaking lowered two surface energies, by 12 and 23%.", "The slab is bare and stoichiometric. A learned potential (PET-OMat) chose its cut and starting positions, from which r²SCAN relaxed it, with its middle held. A reconstruction may have been missed, and no other thickness was tried.", "The values leave out spin–orbit coupling.", "The remaining notes are on the crystal's structure and ground state.", "Without a U, r²SCAN can turn an insulating oxide or halide with moments into a metal.", "r²SCAN can give a metal moments that are too large, or that the real one lacks, and can choose the wrong order.", "r²SCAN's large moments on Mn made several metals' volumes over 5% too large in our tests."], "caution": "Some of these results are doubtful; see the notes after them.", "structure": {"cell": {"a": 10.558, "b": 7.449, "c": 7.464, "beta": 135.14}, "sites": [["Bi", "2a", 0.0087, 0, 0.007], ["Mn", "2a", 0.0318, 0, 0.5038], ["Mn", "2a", 0.5289, 0, 0.0038], ["Mn", "2a", 0.5355, 0, 0.5147], ["Mn", "4b", 0.2793, 0.2434, 0.0079], ["Mn", "4b", 0.285, 0.2506, 0.5063], ["O", "2a", 0.2112, 0, 0.8673], ["O", "2a", 0.2063, 0, 0.4865], ["O", "2a", 0.8547, 0, 0.5143], ["O", "2a", 0.8575, 0, 0.1345], ["O", "4b", 0.033, 0.3073, 0.1828], ["O", "4b", 0.0318, 0.3121, 0.8294], ["O", "4b", 0.2292, 0.326, 0.7039], ["O", "4b", 0.3496, 0.1782, 0.3245]], "relaxed_in": "r²SCAN", "starting_structure": "a calculated one from the Materials Project", "slab": {"atoms": 40, "thickness_A": 10.5, "surface_cell": {"a": 6.45, "b": 6.46, "gamma": 70.5}}}, "values": {"mean_surface_energy_J_per_m2": 0.99, "work_function_eV": [5.0, 5.23], "mean_tensile_surface_stress_averaged_over_directions_N_per_m": 2.9, "outer_atoms_move_out_from_slab_middle_A": [{"O": -0.12}, {"O": -0.17}], "moment_within_spheres_of_topmost_atoms_μB": [{"Mn": 3.22}, {"Mn": {"least": 3.16, "greatest": 3.75}}], "their_moment_within_spheres_in_the_crystal_μB": [{"Mn": 3.38}, {"Mn": 3.38}]}, "ground_state": {"method": "r²SCAN", "program": "dft", "energy_above_hull_meV_per_atom": 30, "magnetic_order": "ferromagnetic", "kind_of_order_is_decided_in_this_method": false}, "notes_on_the_results": {"notes": ["The cut breaks 12.7 Mn–O (1.94 to 2.02 Å) bonds per nm², besides 7.6 Bi–O (2.77 to 2.97 Å) and 2.5 Mn–O (2.75 Å) contacts, for the two new faces together.", "In r²SCAN+U (U = 1.7 eV on Mn) the crystal is a metal. Here it's relaxed and cut without the U, which our slabs keep only for closed shells, or for magnets with a clear gap. The slab's d or f electrons may still have settled in other orbitals than the crystal's, which isn't checked directly.", "Another cut of this face gives 1.04 J/m², as the mean of its two sides.", "The remaining notes are on the crystal's structure and ground state.", "The magnetic order is undecided, since the lowest states are too close to rank with confidence."]}, "run_times": {"this_property": ["The learned potential PET-OMat, first guess at the structure, which DFT may not use (20 atoms): 14 s on 4 vCPUs (AMD EPYC).", "The learned potential PET-OMat, screening and relaxations of candidate slabs, 3 runs (at most 96 atoms): from 3.2 min (1 face) to 7.3 min (12 faces) on 16 vCPUs (AMD EPYC), summing to 16 min.", "r²SCAN relaxation in a fixed cell, 5 runs (40 atoms, 36 k-points, spin-polarised, cell with vacuum, 6 steps): 79 s to 2.9 min each on 16 vCPUs (AMD EPYC), summing to 10 min.", "r²SCAN single point, 8 runs (spin-polarised): from 86 s (40 atoms, 81 k-points, cell with vacuum) to 4.8 min (20 atoms, 1,053 k-points) on 16 vCPUs, summing to 24 min.", "Together these used 13 vCPU-hours.", "These runs were for 5 cuts of its faces together."]}}